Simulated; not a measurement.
{"formula": "EuTe", "space_group": "Fm-3m", "property": "relaxed structure and ground state", "method": {"name": "BEEF-vdW", "program": "VASP 6.6.1", "in_general": "The crystal is relaxed with density functional theory in VASP, a plane-wave PAW code, using BEEF-vdW, a nonlocal van der Waals functional that was trained on molecules, solids and surfaces, with spin. DFT starts from a learned potential's guess (PET-MAD or PET-OMat) where that lies near the starting structure, and from the starting structure too where the guess goes far. A few collinear magnetic orders are tried wherever a moment survives, and the relaxation keeps the starting symmetry unless such an order lowers it. All this is at 0 K, for perfectly ordered crystals, without zero-point energy, spin–orbit coupling or a Hubbard U. VASP gives the energies, forces and stresses, and our own optimiser moves the atoms and the cell, with the stress corrected for the finite cutoff.", "caveats": ["The ground state's runs didn't search the filling of the open d or f shell, so a state of lower energy, perhaps with a gap, may have been missed."]}, "notes": ["Eu's 4f electrons are in the valence. Functionals often place such levels poorly, and we haven't tested BEEF-vdW on them."], "structure": {"cell": {"a": 6.658}, "sites": [["Eu", "4a", 0, 0, 0], ["Te", "4b", 0.5, 0.5, 0.5]], "relaxed_in": "BEEF-vdW", "starting_structure": "a measured one from the Crystallography Open Database", "before_relaxation": {"space_group": "Fm-3m", "cell": {"a": 6.572}, "sites": [["Eu", "4a", 0, 0, 0], ["Te", "4b", 0.5, 0.5, 0.5]]}}, "values": {"volume_Å3_per_atom": 36.9, "density_g_per_cm3": 6.29, "formation_energy_eV_per_atom": -1.703, "band_gap_eV": 0.0, "magnetic_order": "ferromagnetic", "net_spin_moment_μB_per_formula_unit": 7.0, "largest_atomic_spin_moment_μB": 6.92}, "measured": ["Measured at an unlisted temperature: a = 6.572 Å (Klemm and Senff, Zeitschrift für anorganische und allgemeine Chemie, 1939; COD 1010578). Cells that old were often given in kX units, and so may be 0.2% too short. The relaxed volume is 4.0% larger."], "notes_on_the_results": {"notes": ["Relaxed EuTe: space group Fm-3m, 2 atoms in the primitive cell, 36.90 Å³ per atom, 6.29 g/cm³", "Neighbours: Eu has 6 Te at 3.33 Å [EuTe₆ octahedron]. Te has 6 Eu at 3.33 Å.", "Formation energy: −1.703 eV per atom, from distorted bcc Eu (space group Cmme, antiferromagnetic in BEEF-vdW) and trigonal Te (space group P3_121).", "Magnetism: ferromagnetic, with a net moment of 7.00 μB per formula unit (μ₀M = 1.105 T). The pairs that Te bridges at over 140° are Eu–Te–Eu at 6.66 Å (180°). The moments within atomic spheres, whose radii are about 0.4 of each atom's shortest bond and so grow with it, are Eu 6.92, Te −0.07 μB.", "This is the lowest state found from five collinear starts. On the structure relaxed from parallel spins, rougher runs with fewer k-points give the states these energies in meV per Eu, by the share of Eu–Eu pairs that are opposed: parallel, 0; half at 4.71 Å and all at 6.66 Å, +6.6; 7/12 at 4.71 Å and half at 6.66 Å, +8.6; 2/3 at 4.71 Å and 1/3 at 6.66 Å, +10.1. With each relaxed and with the full k-points, the best other state lies 6.0 meV per Eu higher. The list leaves out further states, from +10.4 up.", "Band gap (BEEF-vdW): none, as the valence and conduction bands overlap, by at least 0.18 eV. The density of states at the Fermi level, averaged over about 0.1 eV, is 0.10 per eV per atom. Its spin polarisation is 100%, in favour of the majority spin. It is a half-metal: the minority spin has a gap of 1.92 eV, with the Fermi level 1.59 eV above the gap's lower edge."]}, "run_times": {"this_calculation": ["VASP, BEEF-vdW single point, 6 runs (spin-polarised, light settings): from 23 s (2 atoms, 8×8×8 k-mesh) to 4.9 min (8 atoms, 128 k-points) on 16 vCPUs, summing to 10 min.", "The learned potential PET-OMat, finite-difference Hessian to precondition DFT's relaxation, 3 runs: from 8 s (2 atoms) to 8 s (4 atoms) on 4 vCPUs (AMD EPYC), summing to 24 s.", "VASP, BEEF-vdW relaxation, 3 runs (spin-polarised, 3 steps): from 94 s (2 atoms, 9×9×9 k-mesh) to 8.1 min (4 atoms, 864 k-points) on 16 vCPUs, summing to 13 min.", "VASP, BEEF-vdW single point with band energies (2 atoms, 12×12×12 k-mesh, bands at 260 k-points, spin-polarised): 2.9 min on 16 vCPUs (AMD EPYC).", "Together these used 7.1 vCPU-hours."]}}